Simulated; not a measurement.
{"formula": "RaLuCuSe3", "space_group": "Cmcm", "property": "relaxed structure and formation energy", "method": {"name": "r²SCAN+rVV10", "program": "dft", "known_error": "On compounds with a large volume per atom in our tests, it missed measured formation enthalpies by 0.06 eV per atom and volumes by 1.7% on average."}, "notes": ["A learned potential took the relaxation's first steps, and DFT finished it. No distortion of lower symmetry was looked for, except any that an order of spins or orbitals brings, so the crystal may be unstable against one.", "The values with spin–orbit coupling rest on a further run, with no atom moved. All the others leave it out.", "The hull is built from a list of measured and predicted phases of these elements, in the same method. Most of those were relaxed by a learned potential and then loosely by DFT, which in a few left the potential's cell as it was.", "In our tests the cohesive energies of 22 transition metals missed by 0.4 eV per atom on average, and a compound carries its elements' errors in proportion.", "A label such as Se1 counts that element's sites, in the structure's order.", "The formation energy is relative to bcc Ra, hcp Lu (ferromagnetic in r²SCAN+rVV10, unlike the real metal; the moments lower that metal by about 25 meV per Lu atom), fcc Cu and trigonal Se.", "Our list of phases has no other structure of this formula, so none was compared.", "Nearly all the compounds of Ra from which the hull is built are copies of like elements' compounds, so a missing competing phase is likelier than usual.", "Radium has no stable isotope, so this crystal is radioactive.", "r²SCAN+rVV10 puts Cu's and Ag's filled d levels too high, so such a compound's gap is typically 0.6 to 1.1 eV too narrow, and can close."], "structure": {"cell": {"a": 4.132, "b": 14.198, "c": 10.471}, "sites": [["Ra", "4c", 0, 0.2548, 0.25], ["Lu", "4a", 0, 0, 0], ["Cu", "4c", 0, 0.5348, 0.25], ["Se", "4c", 0, 0.9377, 0.25], ["Se", "8f", 0, 0.3698, 0.5554]], "relaxed_in": "r²SCAN+rVV10", "before_relaxation": {"source": "a guess, made by putting other elements into another crystal's structure, with its cell estimated from like compounds, by learned potentials and a fit to DFT's volumes", "space_group": "Cmcm", "cell": {"a": 4.191, "b": 14.232, "c": 10.608}, "sites": [["Ra", "4c", 0, 0.2528, 0.25], ["Lu", "4a", 0, 0, 0], ["Cu", "4c", 0, 0.5335, 0.25], ["Se", "4c", 0, 0.9413, 0.25], ["Se", "8f", 0, 0.3712, 0.556]]}}, "values": {"formation_energy_eV_per_atom": -1.772, "energy_above_hull_meV_per_atom": 0, "cohesive_energy_eV_per_atom": 4.85, "band_gap_eV": 1.21, "gap_is_direct": false, "least_direct_gap_eV": 1.42, "density_g_per_cm3": 7.58, "volume_Å3_per_atom": 25.6, "magnetic_order": "none", "formation_energy_with_spin_orbit_eV_per_atom": -1.768, "band_gap_with_spin_orbit_eV": 1.15, "least_direct_gap_with_spin_orbit_eV": 1.4, "dimensions_of_bonding": 3, "is_polar": false, "nearest_neighbours_Å": {"Cu–Se": 2.45, "Lu–Se": 2.76, "Ra–Se": 3.32}, "neighbours": {"Ra": "8 Se (2 at 3.32, 4 at 3.40 and 2 at 3.59 Å)", "Lu": "6 Se (2 at 2.76 and 4 at 2.83 Å) [LuSe₆ octahedron, angles 86 to 94°]", "Cu": "4 Se (2 at 2.45 and 2 at 2.48 Å) [CuSe₄ tetrahedron]", "Se1": "2 Cu at 2.48 Å (113° apart), 2 Lu at 2.76 Å and 2 Ra at 3.32 Å", "Se2": "1 Cu at 2.45 Å, 2 Lu at 2.83 Å and 3 Ra (2 at 3.40 and 1 at 3.59 Å)"}, "shortest_distances_of_other_pairs_Å": {"Lu–Cu": 3.37, "Ra–Cu": 3.74}, "lowest_mixture_of_other_formulas": [{"formula": "RaLu2Se4", "space_group": "Pnma", "share_of_atoms": 0.583, "formation_energy_eV_per_atom": -2.208, "structure_is_by_analogy": true}, {"formula": "RaCu3Se3", "space_group": "Pm-3n", "share_of_atoms": 0.292, "formation_energy_eV_per_atom": -0.807, "structure_is_by_analogy": true}, {"formula": "RaSe", "space_group": "Fm-3m", "share_of_atoms": 0.083, "formation_energy_eV_per_atom": -2.251, "structure_is_by_analogy": true}, {"formula": "Cu", "share_of_atoms": 0.042}], "energy_above_that_mixture_meV_per_atom": -61}, "notes_on_the_results": {"notes": ["Through its 8 Se, Ra shares faces with 2 Ra, edges with 4 Ra, 6 Lu and 3 Cu, and corners with 4 Lu and 4 Cu. Through its 6 Se, Lu shares edges with 6 Ra, 2 Lu and 4 Cu, and corners with 4 Ra and 2 Lu (Lu–Se–Lu 143°). Through its 4 Se, Cu shares edges with 3 Ra and 4 Lu, and corners with 4 Ra and 2 Cu (Cu–Se–Cu 113°).", "The relaxed crystal is itself among the listed phases, one built by analogy with a form of BaYCuSe₃.", "No moments survive from a start with parallel spins.", "The band gap is indirect, from Γ to the zone-boundary point k = (0, 1, 0). The least direct gap lies at the zone-boundary point k = (0, 1, 0). Here k is in the reciprocal axes of the conventional cell."]}, "run_times": {"relaxation_and_ground_state": ["The learned potential PET-MAD, first guess at the structure, which DFT may not use (12 atoms): 11 s on 4 vCPUs (AMD EPYC).", "r²SCAN+rVV10 single point, 3 runs (12 atoms): from 39 s (24 k-points) to 2.5 min (48 k-points, spin-polarised) on 4 vCPUs (Intel Xeon), summing to 4.4 min.", "r²SCAN+rVV10 relaxation (12 atoms, 48 k-points, 7 steps): 55 s on 16 vCPUs (AMD EPYC).", "r²SCAN+rVV10 single point with band energies (12 atoms, 48 k-points, bands at 52 k-points): 24 s on 16 vCPUs (Intel Xeon).", "r²SCAN+rVV10 single point with band energies (12 atoms, 48 k-points, bands at 8 k-points): 51 s on 4 vCPUs (Intel Xeon).", "r²SCAN+rVV10+SOC single point with band energies (12 atoms, 24 k-points, bands at 9 k-points): 1.7 min on 16 vCPUs (Intel Xeon).", "Together these used 71 vCPU-minutes."]}}